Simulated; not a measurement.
{"title": "First ligand exchange, on hydroxylated monoclinic ZrO₂(-111), with 4.5 bridging OH per nm²: Zr(OMe)₄ monomer binds at O–H and loses OMe as MeOH", "sort": "first ligand exchange", "process": "Steps of this sort occur in a precursor's half-cycle of atomic layer deposition. These molecules and this surface are one of many combinations that were calculated for comparison, and need not be a working process.", "equation": "O–H* + Zr(OMe)₄ → O–Zr(OMe)₃* + MeOH", "notation": "A star marks what is bound to the surface. OMe is methoxo. Zr(OMe)₄ arrives as a monomer. Such compounds can form dimers or chains, and the energies leave out what it takes to part those.", "surface": "hydroxylated monoclinic ZrO₂(-111), with 4.5 bridging OH per nm²", "molecules": ["Zr(OMe)₄, tetramethoxozirconium", "MeOH, methanol"], "series": [{"series": "on several surfaces: Zr(OMe)₄ monomer binds at X–H and loses OMe as MeOH", "what_changes": "the surface", "here": "hydroxylated monoclinic ZrO₂(-111), with 4.5 bridging OH per nm²"}, {"series": "on hydroxylated monoclinic ZrO₂(-111), with 4.5 bridging OH per nm²: ZrL₄ binds at O–H and loses L as HL", "what_changes": "the ligand L", "here": "OMe (monomer)"}, {"series": "on hydroxylated monoclinic ZrO₂(-111), with 4.5 bridging OH per nm²: a precursor of Zr binds at O–H and loses OMe as MeOH", "what_changes": "the rest of the precursor", "here": "Zr(OMe)₄ monomer"}, {"series": "on hydroxylated monoclinic ZrO₂(-111), with 4.5 bridging OH per nm²: Zr(OMe)₄ monomer loses one OMe after another, the first as it arrives from the gas", "what_changes": "the number of ligands already lost", "here": 0}], "method": {"slab": "The slab was cut from the bulk crystal, with 3 trilayers, of which the lowest is held. Water was split on it, at places that were sought with the learned potential PET-MAD and ranked in r²SCAN+rVV10. Its back has the same ending, which is held too. The cell has r²SCAN+rVV10's own lattice constants. Every OH bridges two Zr, whereas half of those on the like face of HfO₂ are terminal, so the two differ in their sites as well as their cation. For this record DFT relaxed all but the 45 held atoms of the slab's 126 (Zr₃₆H₁₂O₇₈), in a periodic cell of 11.97 by 12.18 Å at 114° (1.33 nm²) that is 27.5 Å high. Any DFT that went into making the slab beforehand, as for its lattice constants, was done in our DFT code, another plane-wave PAW code.", "dft": "Plane-wave PAW DFT in VASP 6.6.1, with a cutoff of 500 eV, the Γ point alone, Gaussian smearing of 0.01 eV and a dipole correction. Each gas is one molecule in a box, at the same cutoff. The PAW datasets are VASP's C_GW_new, H_GW, O_GW_new and Zr_sv_GW, whose projectors are applied in real space on slabs. Structures were converged on r²SCAN+rVV10's own forces, to 0.03 eV/Å unless a doubt says otherwise, by our optimiser, in which a learned potential only chooses the next point. Each energy is then a single point from a fresh start, with its total moment held at a whole number. Where a closed shell on a slab had orbitals that polarise easily, or a narrow gap, a start with opposed moments was tried too, and a triplet if that won, if the gap was narrow or, in r²SCAN+rVV10, if one atom had filled and empty levels close together. A molecule with a small gap was tried at other total moments. Other methods began from r²SCAN+rVV10's moments, and on a slab kept an open shell's total. The lowest state is given, and that search can miss a lower one. The values in HSE06-D3(BJ), rev-vdW-DF2 and RPBE are such single points on r²SCAN+rVV10's structures, and not those methods' own minima or saddles. RPBE has no dispersion term, so can put a state that dispersion binds, as it does a large adsorbed molecule, far too high. Short launches in RPBE start each run, seed its spins, and print the charges of r²SCAN+rVV10's orbitals, which they then hold still. Their energies and forces, of which VASP can warn, aren't used.", "search": "Paths were searched with the potential PET-MAD (PET-MAD-S 1.6, learned from r²SCAN without spin), with D3(BJ) added. From 22 choices of reacting atoms it relaxed 215 poses with the bonds half made, tried to climb from 32 of them to saddles, and drove the bonds from 20 other starts, and found 43 paths, repeats included. The choices were of these sorts: at an OH bonded to two Zr, with that group's own hydrogen; at an O atom bonded to three Zr, with the proton of a neighbour, an OH bonded to two Zr; at an OH bonded to two Zr, with that group's own hydrogen, from a start that also touches an O atom bonded to three Zr. A second learned potential made 180 further searches for saddles and relaxed 200 poses of the adsorbed gas. The path that is given began as the second potential's proposal. 5 of the lowest paths were then tried in DFT. The record gives one that runs downhill from the gas if there is one, and otherwise the lowest, preferring those without side reactions. Each saddle has a negative curvature in DFT, and was followed down on both sides. A lower path, or another reaction altogether, may exist. Any barrier between the gas and the path's start wasn't searched for in DFT.", "zero_point_terms": "They are harmonic, from the vibrations of 13 atoms at and around the reacting bonds, with all the others held. Each is for r²SCAN+rVV10's own states, and needn't suit a method whose value is between others. None is given for a value whose free molecule isn't wholly among those atoms. DFT's are from central differences of 0.03 Å, which soften the turning of an X–H, so that a free H₂'s or HF's reads up to about 200i cm⁻¹. "}, "known_errors": ["This sort of step missed our check against measurements. Against 4 measured apparent activation energies, of silanes with silica's OH and of water with Al–CH₃, with zero-point terms added, r²SCAN+rVV10 was off by 0.27 eV on average (31% of their mean size), and too low in 2. On the same structures the error was 0.26 eV (30%) in HSE06-D3(BJ), 0.28 eV (33%) in rev-vdW-DF2, 0.48 eV (56%) in RPBE. Of 5 differences over 0.3 eV between those cases, r²SCAN+rVV10 had the right sign in 3, and was off by 0.45 eV (55%) on average. One reference was measured in supercritical CO₂, and one is our slope through two measured rates. No barrier of a metal precursor, or on a nitride, was checked. As a rough test of energies, one molecule's ligand exchanges in r²SCAN+rVV10 released this share of a whole cycle's measured heat, which includes the film's condensation: 72% for Al₂O₃. These checks, and any counts of repeated searches, are from calculations in our DFT code, another code. On our DFT code's structures for 81 cases, VASP's barriers and energies differed from that code's by a mean 0.016 eV in r²SCAN+rVV10 (1.4% of their mean size), by 0.009 eV or less in HSE06-D3(BJ) and RPBE (under 1%), and by 0.031 eV in rev-vdW-DF2 (3%). In the 38 quickest of 64 cases that were repeated whole, r²SCAN+rVV10's values differed by a median 0.013 eV (1%). But three of those searches ended with another path or site, and had values up to fourfold, or 1.5 eV, apart.", "In 97 random steps of this kind, searched with one potential, a second search with twice the tries found a path more than 0.1 eV lower, or one with no barrier, in 16, where barriers averaged 0.9 eV. Three slower ones hadn't ended, and neither search can find a mechanism that wasn't among its routes.", "In our DFT code, a finer k-mesh moved barriers and reaction energies by under 0.01 eV on average (under 1%), and by 0.17 eV at most.", "Energies are electronic ones, extrapolated to no smearing, with no zero-point, thermal or entropy terms and no spin–orbit coupling. They hold for this slab and coverage, and the slab's size wasn't varied for this case."], "reacting_bonds": {"site_and_mechanism": "at an OH bonded to two Zr, with that group's own hydrogen", "bonds_to_form": ["H126–O129", "Zr127–O118"], "bonds_to_break": ["O118–H126"], "bonds_free_to_break_or_stay": ["Zr127–O129"]}, "outcome": "One saddle was found on the path. The path's largest rise is from the adsorbed complex to the products apart.", "values": [{"quantity": "barrier", "definition": "The energy of the saddle less that of the adsorbed complex. The path itself starts 0.11 eV above the latter, and no barrier between those two was calculated.", "eV": {"r²SCAN+rVV10": 0.71, "HSE06-D3(BJ)": 0.68, "rev-vdW-DF2": 0.63, "RPBE": 0.4}, "agreement": "The slab's 3 methods with dispersion span 0.08 eV, or 11% of r²SCAN+rVV10's value.", "zero_point_term_to_add_eV": {"r²SCAN+rVV10": -0.08}}, {"quantity": "saddle's energy from the gas", "definition": "The energy of the saddle less that of the reactants apart. It's negative where the saddle lies below the gas's level.", "eV": {"r²SCAN+rVV10": -3.39, "HSE06-D3(BJ)": -3.53, "rev-vdW-DF2": -2.95, "RPBE": -0.86}, "agreement": "The slab's 3 methods with dispersion agree on the sign, and span 0.58 eV, or 17% of r²SCAN+rVV10's value. RPBE, without dispersion, has the same sign as r²SCAN+rVV10."}, {"quantity": "reverse barrier", "definition": "The energy of the saddle less that of the path's end.", "eV": {"r²SCAN+rVV10": 0.1, "HSE06-D3(BJ)": 0.13, "rev-vdW-DF2": 0.09, "RPBE": 0.16}, "agreement": "The slab's 3 methods with dispersion span 0.04 eV.", "zero_point_term_to_add_eV": {"r²SCAN+rVV10": -0.12}}, {"quantity": "largest rise", "definition": "Each method's own largest rise from one state to a later one, between the reactants and the products, among the states that it calculated. In r²SCAN+rVV10 it's from the adsorbed complex to the products apart.", "eV": {"r²SCAN+rVV10": 1.28, "HSE06-D3(BJ)": 1.14, "rev-vdW-DF2": 1.11, "RPBE": 0.4}, "agreement": "The slab's 3 methods with dispersion span 0.17 eV, or 13% of r²SCAN+rVV10's value.", "zero_point_term_to_add_eV": {"r²SCAN+rVV10": -0.02}}, {"quantity": "adsorption energy", "definition": "The energy of the adsorbed complex less that of the reactants apart. It's negative where the gas binds. The value includes a change of the surface's own, in which Zr98–O118 parted. Only places near the reacting sites were searched.", "eV": {"r²SCAN+rVV10": -4.09, "HSE06-D3(BJ)": -4.22, "rev-vdW-DF2": -3.58, "RPBE": -1.26}, "agreement": "The slab's 3 methods with dispersion agree on the sign, and span 0.64 eV, or 16% of r²SCAN+rVV10's value. RPBE, without dispersion, has the same sign as r²SCAN+rVV10."}, {"quantity": "reaction energy", "definition": "The energy of the products apart less that of the reactants apart. It's negative where the step releases energy. The surface after was relaxed from this path's end, and may not be in its lowest form.", "eV": {"r²SCAN+rVV10": -2.81, "HSE06-D3(BJ)": -3.07, "rev-vdW-DF2": -2.47, "RPBE": -1.09}, "agreement": "The slab's 3 methods with dispersion agree on the sign, and span 0.60 eV, or 21% of r²SCAN+rVV10's value. RPBE, without dispersion, has the same sign as r²SCAN+rVV10."}, {"quantity": "reaction energy before anything leaves", "definition": "The energy of the path's end less that of the reactants apart.", "eV": {"r²SCAN+rVV10": -3.49, "HSE06-D3(BJ)": -3.66, "rev-vdW-DF2": -3.04, "RPBE": -1.01}, "agreement": "The slab's 3 methods with dispersion agree on the sign, and span 0.62 eV, or 18% of r²SCAN+rVV10's value. RPBE, without dispersion, has the same sign as r²SCAN+rVV10."}, {"quantity": "desorption energy of what leaves", "definition": "The energy of the products apart less that of the path's end. It includes the surface's relaxation afterwards, and no barrier to it was searched for.", "eV": {"r²SCAN+rVV10": 0.67, "HSE06-D3(BJ)": 0.59, "rev-vdW-DF2": 0.57, "RPBE": -0.08}, "agreement": "The slab's 3 methods with dispersion agree on the sign, and span 0.10 eV, or 15% of r²SCAN+rVV10's value. RPBE, without dispersion, has the opposite sign to r²SCAN+rVV10.", "zero_point_term_to_add_eV": {"r²SCAN+rVV10": -0.06}}], "rate_constants": {"about": "log₁₀ of rates in s⁻¹ over one saddle at one site, by harmonic transition-state theory. Each takes its method's energies, and r²SCAN+rVV10's quantum vibrations of the atoms that the zero-point terms cover, with those under 50 cm⁻¹ raised to that. The spread is that of the methods with dispersion. It isn't the whole error, since tunnelling, other paths, anharmonic motion and the other atoms' entropy are left out. None is given where a barrier is too low for the theory, or from a molecule that the method binds by under 3kT. They haven't been checked against measurements, and aren't rates of growth or etching.", "tables": [{"of": "From the adsorbed complex over the saddle. The molecule can desorb instead, so this doesn't rank gases by how readily they react. The products lie above this saddle, so the whole step can be far slower.", "rates": [{"celsius": 100, "log10_per_second": {"r²SCAN+rVV10": 3.5, "HSE06-D3(BJ)": 3.8, "rev-vdW-DF2": 4.6, "RPBE": 7.7}, "spread_in_decades": 1.1}, {"celsius": 200, "log10_per_second": {"r²SCAN+rVV10": 5.3, "HSE06-D3(BJ)": 5.5, "rev-vdW-DF2": 6.1, "RPBE": 8.6}, "spread_in_decades": 0.8}, {"celsius": 300, "log10_per_second": {"r²SCAN+rVV10": 6.4, "HSE06-D3(BJ)": 6.6, "rev-vdW-DF2": 7.1, "RPBE": 9.1}, "spread_in_decades": 0.7}, {"celsius": 400, "log10_per_second": {"r²SCAN+rVV10": 7.2, "HSE06-D3(BJ)": 7.4, "rev-vdW-DF2": 7.8, "RPBE": 9.5}, "spread_in_decades": 0.6}]}]}, "notes": ["A separate search over sites and conformers found no product of this equation alone that lies more than 0.05 eV below this path's.", "HSE06-D3(BJ)'s exact exchange is on VASP's coarser grid (PRECFOCK = Fast). "], "states": {"about": "All of these are r²SCAN+rVV10's, unless a key names another method. An atom's number is its place in the cell, and a bonded neighbour is any atom within about 1.3 times the sum of the covalent radii, which at a saddle can be a mere contact. Energies count from the surface before the step, with any arriving gas far away. An imaginary wavenumber is from DFT's curvature along a direction that the optimiser's model gave, so its size is roughly a lower limit. Stiff vibrations are the harmonic ones above 1300 cm⁻¹, of the atoms around the reacting bonds alone. A slab's gap and edges are those of the whole thin slab at its k-points, surface states and underside included, so they aren't the material's own. Where a molecule has no bound empty level, its LUMO is a state of its box. The dipole is the whole cell's, and is positive where its positive end is on top. Bader's charges are from VASP's smooth valence density, in basins that critic2 found, and in tests lay up to 0.23 e from those of our DFT code (about 6% of Si's, and 10% of H's). ", "in_order": [{"state": "the surface before the step", "is": "a minimum", "lengths_Å": {"O118–H126": 0.97}, "stiff_vibrations_per_cm": [3744], "bonded_neighbours_Å": {"O118": "H126 0.97, Zr98 2.19, Zr105 2.36", "H126": "O118 0.97"}, "bader_charges_e": {"O118": -1.33, "H126": 0.62}, "gap_eV": {"r²SCAN+rVV10": 4.43, "HSE06-D3(BJ)": 5.54}, "band_edges_from_the_vacuum_eV": {"r²SCAN+rVV10": {"highest_filled": -6.53, "lowest_empty": -2.1}, "HSE06-D3(BJ)": {"highest_filled": -7.23, "lowest_empty": -1.68}}, "dipole_e_Å": 0.0}, {"state": "the arriving gas", "is": "a molecule of ZrC₄H₁₂O₄", "lengths_Å": {"Zr127–O129": 1.93}, "stiff_vibrations_per_cm": [1470, 1484, 1485, 2974, 3037, 3039], "bonded_neighbours_Å": {"Zr127": "O144 1.93, O129 1.93, O139 1.93, O134 1.94", "O129": "C128 1.39, Zr127 1.93"}, "bader_charges_e": {"Zr127": 2.61, "O129": -1.25}, "homo_lumo_gap_eV": {"r²SCAN+rVV10": 6.05, "HSE06-D3(BJ)": 6.58}}, {"state": "the adsorbed complex", "is": "a minimum off the path, the lowest that was found with the gas whole, which may lie at another site", "energy_eV": -4.09, "lengths_Å": {"Zr127–O129": 1.95, "Zr127–O108": 2.15, "O134–Zr98": 2.16}, "stiff_vibrations_per_cm": [1459, 1482, 1483, 2964, 3024, 3037, 3781], "bonded_neighbours_Å": {"Zr98": "O109 2.04, O88 2.13, O94 2.14, O134 2.16, O85 2.19, O76 2.22, O108 2.23", "O108": "Zr127 2.15, Zr102 2.21, Zr98 2.23, Zr105 2.34", "Zr127": "O129 1.95, O139 2.04, O144 2.10, O108 2.15, O134 2.17, O118 2.22", "O129": "C128 1.40, Zr127 1.95", "O134": "C133 1.42, Zr98 2.16, Zr127 2.17"}, "bader_charges_e": {"Zr98": 2.67, "O108": -1.36, "Zr127": 2.65, "O129": -1.22, "O134": -1.26, "sum over the atoms from the gas": -0.03}, "gap_eV": {"r²SCAN+rVV10": 4.31, "HSE06-D3(BJ)": 5.46}, "dipole_e_Å": 0.21, "other_bonds_since_the_reactants": "Zr98–O134, Zr102–O144 and O108–Zr127 formed, and Zr98–O118 parted"}, {"state": "the path's start", "is": "a minimum", "energy_eV": -3.98, "lengths_Å": {"H126–O129": 2.3, "Zr127–O118": 2.17, "O118–H126": 0.96, "Zr127–O129": 2.05}, "other_bonds_since_the_reactants": "Zr102–O139, Zr105–O134 and O108–Zr127 formed, and Zr105–O118 parted"}, {"state": "the saddle", "is": "a saddle", "energy_eV": -3.39, "lengths_Å": {"H126–O129": 1.18, "Zr127–O118": 2.05, "O118–H126": 1.24, "Zr127–O129": 2.33}, "angles_deg": {"O118–H126–O129": 145, "Zr127–O129–H126": 70, "H126–O118–Zr127": 81, "O129–Zr127–O118": 63}, "imaginary_wavenumber_per_cm": 754, "stiff_vibrations_per_cm": [1335, 1468, 1481, 1484, 1721, 2985, 3053, 3068], "bonded_neighbours_Å": {"O118": "H126 1.24, Zr127 2.05, Zr98 2.10", "H126": "O129 1.18, O118 1.24, Zr127 2.23", "Zr127": "O144 1.96, O118 2.05, O139 2.09, O134 2.10, O108 2.13, O129 2.33, H126 2.23", "O129": "H126 1.18, C128 1.42, Zr127 2.33"}, "bader_charges_e": {"O118": -1.29, "H126": 0.63, "Zr127": 2.63, "O129": -1.23}, "gap_eV": {"r²SCAN+rVV10": 4.42, "HSE06-D3(BJ)": 5.53}, "dipole_e_Å": 0.43, "other_bonds_since_the_reactants": "Zr102–O139, Zr105–O134 and O108–Zr127 formed, and Zr105–O118 parted"}, {"state": "the path's end", "is": "a minimum", "energy_eV": -3.49, "lengths_Å": {"H126–O129": 0.99, "Zr127–O118": 1.97, "O118–H126": 1.71, "Zr127–O129": 2.49}, "stiff_vibrations_per_cm": [1319, 1459, 1484, 1485, 3016, 3095, 3122, 3211], "bonded_neighbours_Å": {"O118": "Zr127 1.97, Zr98 2.06", "H126": "O129 0.99", "Zr127": "O144 1.97, O118 1.97, O134 2.09, O139 2.10, O108 2.13, O129 2.49", "O129": "H126 0.99, C128 1.43, Zr127 2.49"}, "bader_charges_e": {"O118": -1.27, "H126": 0.67, "Zr127": 2.61, "O129": -1.25}, "gap_eV": {"r²SCAN+rVV10": 4.43, "HSE06-D3(BJ)": 5.54}, "dipole_e_Å": 0.56, "other_bonds_since_the_reactants": "Zr102–O139, Zr105–O134 and O108–Zr127 formed, and Zr105–O118 parted"}, {"state": "the surface after the step", "is": "a minimum", "lengths_Å": {"Zr127–O118": 1.93}, "bonded_neighbours_Å": {"O118": "Zr127 1.93, Zr98 2.08", "Zr127": "O118 1.93, O144 1.95, O139 2.08, O134 2.08, O108 2.14"}, "bader_charges_e": {"O118": -1.25, "Zr127": 2.59}, "gap_eV": {"r²SCAN+rVV10": 4.44, "HSE06-D3(BJ)": 5.54}, "band_edges_from_the_vacuum_eV": {"r²SCAN+rVV10": {"highest_filled": -6.11, "lowest_empty": -1.67}, "HSE06-D3(BJ)": {"highest_filled": -6.83, "lowest_empty": -1.29}}, "dipole_e_Å": 0.31, "other_bonds_since_the_reactants": "Zr102–O139, Zr105–O134 and O108–Zr127 formed, and Zr105–O118 parted"}, {"state": "the leaving gas", "is": "a molecule of CH₄O", "lengths_Å": {"H126–O129": 0.96}, "stiff_vibrations_per_cm": [1365, 1465, 1488, 1499, 2980, 3034, 3112, 3798], "bonded_neighbours_Å": {"H126": "O129 0.96", "O129": "H126 0.96, C128 1.42"}, "bader_charges_e": {"H126": 0.61, "O129": -1.17}, "homo_lumo_gap_eV": {"r²SCAN+rVV10": 6.38, "HSE06-D3(BJ)": 7.04}}]}, "structures": {"about": "Positions in Å of the reacting groups and the atoms that hold them, with the vacuum along +z. The slab is periodic in its plane, so two bonded atoms may be printed a cell apart. The minima and saddles are r²SCAN+rVV10's.", "the path's start": "Zr98 -3.63 9.49 14.30; Zr102 -1.04 6.96 14.50; Zr105 -0.55 11.08 14.82; O108 -1.59 9.02 15.10; O118 -3.64 9.91 16.45; H126 -4.46 9.56 16.82; Zr127 -1.90 8.85 17.22; C128 -3.48 6.50 18.47; O129 -3.49 7.61 17.59; H130 -4.49 6.31 18.85; H131 -3.14 5.60 17.94; H132 -2.82 6.67 19.33; C133 -1.43 11.92 17.80; O134 -1.08 10.86 16.92; H135 -1.50 11.54 18.82; H136 -0.66 12.70 17.77; H137 -2.38 12.37 17.51; C138 -0.25 6.20 17.58; O139 -0.70 7.21 16.69; H140 0.81 6.00 17.41; H141 -0.81 5.27 17.41; H142 -0.40 6.51 18.62; C143 -0.09 9.31 19.82; O144 -1.20 8.96 19.04; H145 0.39 10.23 19.45; H146 -0.39 9.47 20.86; H147 0.66 8.51 19.80", "the saddle": "Zr98 -3.65 9.48 14.37; Zr102 -1.05 6.96 14.51; Zr105 -0.54 11.08 14.77; O108 -1.51 9.06 15.08; O118 -3.69 9.60 16.46; H126 -4.06 8.61 17.12; Zr127 -1.86 8.99 17.18; C128 -4.18 7.36 18.96; O129 -3.70 7.63 17.66; H130 -4.31 8.29 19.54; H131 -5.15 6.84 18.91; H132 -3.47 6.72 19.50; C133 -1.17 12.00 17.81; O134 -1.05 10.91 16.91; H135 -1.18 11.63 18.84; H136 -0.32 12.68 17.69; H137 -2.09 12.56 17.61; C138 -0.80 6.11 17.66; O139 -0.88 7.20 16.75; H140 0.05 5.47 17.39; H141 -1.72 5.51 17.61; H142 -0.67 6.48 18.68; C143 -1.11 9.11 20.43; O144 -1.55 9.07 19.11; H145 -0.82 10.13 20.72; H146 -1.91 8.79 21.11; H147 -0.25 8.45 20.59", "the path's end": "Zr98 -3.65 9.47 14.41; Zr102 -1.05 6.97 14.51; Zr105 -0.53 11.08 14.76; O108 -1.48 9.07 15.07; O118 -3.64 9.54 16.47; H126 -4.19 8.29 17.51; Zr127 -1.87 9.04 17.17; C128 -4.05 7.21 19.22; O129 -3.70 7.50 17.86; H130 -4.03 8.12 19.82; H131 -5.04 6.75 19.26; H132 -3.31 6.51 19.60; C133 -1.10 12.02 17.81; O134 -1.00 10.93 16.91; H135 -1.12 11.65 18.84; H136 -0.24 12.69 17.68; H137 -2.01 12.60 17.61; C138 -0.80 6.13 17.66; O139 -0.92 7.21 16.75; H140 0.08 5.53 17.40; H141 -1.69 5.49 17.61; H142 -0.69 6.51 18.68; C143 -1.11 9.18 20.42; O144 -1.61 9.12 19.12; H145 -0.82 10.21 20.69; H146 -1.87 8.85 21.14; H147 -0.23 8.54 20.54"}, "run_times": ["search for the step's paths with the learned potential PET-MAD and D3(BJ) (147 atoms): 7,761 s on 16 vCPUs (AMD EPYC).", "first guesses at the step's saddles with the learned potential PET-MAD and D3(BJ) (147 atoms): 753 s on 16 vCPUs (AMD EPYC).", "searches for saddles and their ends with a learned potential, and not DFT, 3 runs (147 atoms): 27 to 346 s each on one shared H100.", "turning groups about their bonds, with no energies: 3 s on 4 vCPUs (AMD EPYC).", "relaxations with a learned potential, and not DFT, 2 runs (141 to 147 atoms): 51 to 65 s each on one shared H100.", "checks of the proposed structures with the learned potential PET-MAD and D3(BJ), 2 runs (147 atoms): 77 to 609 s each on 8 vCPUs (AMD EPYC, Intel Xeon).", "r²SCAN+rVV10 relaxation in VASP, with the learned potential PET-MAD choosing the steps (126 atoms): 904 s on 16 vCPUs (Intel Xeon).", "r²SCAN+rVV10 single point in VASP, after a rough start in RPBE, 13 runs (126 to 147 atoms): 417 to 1,301 s each on 32 vCPUs (AMD EPYC).", "r²SCAN+rVV10 relaxation of a molecule in VASP, with the learned potential PET-MAD choosing the steps, 3 runs (6 to 21 atoms): 65 to 4,921 s each on 8 vCPUs (AMD EPYC, Intel Xeon).", "r²SCAN+rVV10 single point of a molecule in VASP, after a rough start in RPBE, 3 runs (6 to 21 atoms): 89 to 379 s each on 8 vCPUs (AMD EPYC, Intel Xeon).", "r²SCAN+rVV10 search for saddles and their ends in VASP, with the learned potential PET-MAD choosing the steps (147 atoms): 20,434 s on 32 vCPUs (AMD EPYC).", "r²SCAN+rVV10 relaxation in VASP, with the learned potential PET-MAD choosing the steps, 9 runs (126 to 147 atoms): 524 to 1,181 s each on 32 vCPUs (AMD EPYC, Intel Xeon).", "search for the lowest product with the learned potential PET-MAD and D3(BJ) (147 atoms): 545 s on 16 vCPUs (Intel Xeon).", "relaxations with the learned potential PET-MAD and D3(BJ) (141 atoms): 275 s on 16 vCPUs (AMD EPYC).", "rev-vdW-DF2 single point of a molecule in VASP, after a rough start in RPBE, 2 runs (6 to 21 atoms): 38 to 197 s each on 8 vCPUs (AMD EPYC).", "RPBE single point of a molecule in VASP, after a rough start in RPBE, 2 runs (6 to 21 atoms): 22 to 77 s each on 8 vCPUs (AMD EPYC).", "HSE06-D3(BJ) single point of a molecule in VASP, after a rough start in RPBE, 2 runs (6 to 21 atoms): 34 to 116 s each on 8 vCPUs (AMD EPYC).", "rev-vdW-DF2 single point in VASP, after a rough start in RPBE, 5 runs (126 to 147 atoms): 399 to 1,588 s each on 16 vCPUs (AMD EPYC, Intel Xeon).", "RPBE single point in VASP, after a rough start in RPBE, 5 runs (126 to 147 atoms): 338 to 433 s each on 16 vCPUs (AMD EPYC, Intel Xeon).", "HSE06-D3(BJ) single point in VASP, after a rough start in RPBE, 5 runs (126 to 147 atoms): 1,300 to 1,602 s each on 32 vCPUs (AMD EPYC, Intel Xeon).", "r²SCAN+rVV10 force constants by finite differences in VASP, 5 runs (126 to 147 atoms): 4,076 to 16,920 s each on 32 vCPUs (AMD EPYC, Intel Xeon).", "r²SCAN+rVV10 force constants by finite differences in VASP, 2 runs (6 to 21 atoms): 907 to 10,101 s each on 8 vCPUs (AMD EPYC, Intel Xeon)."]}